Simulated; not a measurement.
{"formula": "Na4CuPoO6", "space_group": "C2/c", "property": "orbital make-up of the electronic states", "method": {"name": "r²SCAN+U (U = 3 eV on Cu), with Löwdin's projections of the states", "program": "our DFT code", "known_error": "In our tests on eleven compounds of Cr to Ni, VASP's U, which acts on other orbitals than our DFT code's, gave the d states 1 to 9 points more of the valence edge, in one made the lowest empty state another band's, and moved the d states' centre up by up to 0.4 eV and the anion's p down by up to 0.6 in the five where those were compared, while another choice of orbitals often changes a share by 10 to 60% of itself."}, "notes": ["Our DFT code projects the states on free atoms' orbitals, made orthogonal by Löwdin's method, and our own script averages over energy, so counts and shares are approximate.", "A shell's centre is the mean energy of the middle 80% of its filled states, over all its element's atoms, and its marks are the means around their 10% and 90% points. Its count includes its share of the bonds, so a formally empty shell has one too.", "What a shell has below the lowest energy that is counted, as in the 2s bands of N, O and F, is left out, so its count can be short.", "Energies are from the valence-band top, and states are counted down to −12 eV. A shell may have gaps between its marks, so its centre is a mean and needn't be a level. Weight in a distant band can pull a mark far out, and the centre too.", "The U lowers the filled states of the shell that it acts on and raises the empty ones, so these figures depend on its size.", "The shares of the highest filled and the lowest empty state are means over any states that are degenerate with them. Those within 0.3 eV can differ, since a flatter band nearby can outweigh that state.", "These states are calculated without spin–orbit coupling, which would split Po 6p.", "The remaining notes are on the crystal's structure and ground state.", "Nearly all the compounds of Po from which the hull is built are copies of like elements' compounds, so a missing competing phase is likelier than usual.", "In our tests on ten oxides and oxychlorides of divalent Cu, the gap in r²SCAN with a U missed measured ones by 0.4 eV on average, and was from 1.0 too narrow to 0.4 too wide.", "r²SCAN+U can choose the wrong magnetic order, or give one to a crystal that really has none."], "caution": "Some of these results are doubtful; see the notes after them.", "structure": {"cell": {"a": 5.728, "b": 10.015, "c": 10.632, "beta": 103.98}, "sites": [["Na", "4e", 0, 0.2268, 0.25], ["Na", "4e", 0, 0.5663, 0.25], ["Na", "8f", 0.2431, 0.4131, 0.501], ["Cu", "4c", 0.25, 0.25, 0], ["Po", "4e", 0, 0.8973, 0.25], ["O", "8f", 0.0727, 0.2494, 0.6227], ["O", "8f", 0.1136, 0.0395, 0.1462], ["O", "8f", 0.1614, 0.38, 0.1216]], "relaxed_in": "r²SCAN+U (U = 3 eV on Cu)", "starting_structure": "a guess, made by putting other elements into another crystal's structure, with its cell estimated from like compounds, by learned potentials and a fit to DFT's volumes"}, "values": {"filled_shells": {"Cu 3d": {"electrons_per_atom": 9.2, "centre_eV": -3.38, "lower_mark_eV": -5.2, "upper_mark_eV": -1.5}, "Po 6p": {"electrons_per_atom": 1.4, "centre_eV": -4.67, "lower_mark_eV": -5.5, "upper_mark_eV": -3.1}, "O 2p": {"electrons_per_atom": 5.1, "centre_eV": -2.16, "lower_mark_eV": -4.8, "upper_mark_eV": -0.8}}, "shares_within_0.3_eV_of_the_valence_band_top_percent": {"O 2p": 78, "Cu 3d": 18, "the rest": 3}, "shares_within_0.3_eV_of_the_conduction_band_bottom_percent": {"O 2p": 55, "Cu 3d": 3, "the rest": 42}, "shares_of_the_highest_filled_state_percent": {"O 2p": 79, "Cu 3d": 19, "the rest": 2}, "shares_of_the_lowest_empty_state_percent": {"O 2p": 50, "Cu 3d": 3, "the rest": 47}, "other_spins_edge_below_the_valence_band_top_eV": 0.44, "other_spins_edge_above_the_conduction_band_bottom_eV": 0.07, "top_and_bottom_have_opposite_spins": false}, "ground_state": {"method": "r²SCAN+U", "program": "our DFT code", "energy_above_hull_meV_per_atom": 0, "magnetic_order": "ferromagnetic", "kind_of_order_is_decided_in_this_method": false}, "notes_on_the_results": {"notes": ["The rest of the states lies in shells that aren't named, such as most elements' outer s, or in no orbital, as between the atoms. At the conduction-band bottom it is so large that the named shells are a poor description. Most metals' empty p shells aren't projected on, so their neighbours' counts and shares take in part of that weight.", "The remaining notes are on the crystal's structure and ground state.", "The magnetic order is undecided, since the lowest states are too close to rank with confidence.", "The gap depends on the order: in r²SCAN+U and on the same k-points, another state, with opposed spins and no net moment, has a gap that is 0.07 eV wider.", "The electrons with a U may settle in several states, and this is the lowest that a search found in this cell."]}, "run_times": {"this_property": ["Our DFT code, r²SCAN+U single point with density of states (24 atoms, 75 k-points, 864-point k-mesh for the density of states, spin-polarised): 2.5 min on 16 vCPUs (Intel Xeon)."]}}